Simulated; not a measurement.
{"title": "Ta dissolved in IrSi", "series": ["Guests in IrSi, between the sites", "Guests in IrSi, on the Ir site", "Guests in IrSi, on the Si site", "Ta in silicides, between the sites", "Ta in silicides, on a metal's site", "Ta in silicides, on a non-metal's site"], "method": "Plane-wave PAW DFT in our DFT code, in a neutral periodic cell of the ideal crystal, of fixed size, at 0 K, with no zero-point energy or spin–orbit coupling. The learned potential PET-OMat-S 1.0 proposed starting structures, and gives none of the values. r²SCAN relaxed them with quicker settings: a 2×2×2 k-mesh, a smearing of 0.2 eV, coarser grids, larger cores for a host's late metals, and plane waves that fade out around 390 eV. r²SCAN's energies are single points at those structures, on a 6×6×5 mesh (interpolated from a coarser one) with that cutoff at 570 eV and a search for lower electronic and magnetic states, and are extrapolated from a smearing of 0.1 eV to none. PBEsol, RPBE and optB86b-vdW gave single points on the coarse mesh, with spin only where r²SCAN has moments and with those structures stretched to each one's own lattice, and take r²SCAN's correction for the mesh. Tantalum has 13 valence electrons.", "definitions": "A solution energy is that of putting one guest atom in the crystal, and is positive where that costs energy. The guest comes from body-centred cubic Ta. A removed host atom goes to a reservoir at either of two limits. Each is where the host meets that pure element (face-centred cubic Ir; diamond-cubic Si) or, if that comes first, where the other element's vacancies cost nothing. Each method has its own limits, which are named as in r²SCAN. These are outer bounds, which ignore antisites, the host's other compounds and any that the guest would form. A relaxation volume is by how much the defect would swell the crystal at a fixed shape (which the bulk modulus also assumes), from the cell's pressure. The strain energy is roughly what that swelling would take off the solution energy, and hasn't been taken off. A route's highest saddle includes the making of any vacancy, and so is its activation energy in equilibrium, along its easiest direction. Routes and sites that aren't listed aren't compared, and may be lower.", "known_errors": "These solution energies haven't been checked against measurements. Interstitials' barriers in compounds haven't been checked against measurements. In compounds, activation energies were on average 51% off the measured ones, and 9 of 10 were too high. That misses our mark for the values. In tests, a final mesh 1.6 times as dense moved 9 solution energies by 0.03 eV on average (0.9% of their size, and 0.06 eV at most). Cells of twice the size moved 15 solution energies by 0.05 eV on average (1.4% of their size, and 0.19 eV at most). VASP in our DFT code's place moved 9 solution energies by 0.01 eV on average (0.3% of their size, and 0.03 eV at most).", "doubts": ["Some of these results are doubtful; see the notes after them."], "host": {"name": "IrSi", "structure": "MnP type", "space_group": "Pnma (62)", "r²SCAN lattice constants, Å": [5.54, 3.259, 6.265], "r²SCAN bulk modulus, GPa": 242, "supercell": "96 sites, at least 11.61 Å from their images", "formation energy, eV per atom": {"r²SCAN": -0.73, "PBEsol": -0.73, "RPBE": -0.66, "optB86b-vdW": -0.65}, "r²SCAN mean Bader charges, e": {"Ir": -1.32, "Si": 1.32}, "r²SCAN chemical potentials, in eV from the pure elements'": {"Ir-rich": {"Ir": 0.0, "Si": -1.46}, "Si-rich": {"Ir": -1.46, "Si": 0.0}}}, "sites": {"on the Ir site": {"solution energy, eV": {"against pure Ir": {"r²SCAN": 0.83, "PBEsol": 0.83, "RPBE": 0.73, "optB86b-vdW": 0.7}, "Ir-rich": {"r²SCAN": 0.83, "PBEsol": 0.83, "RPBE": 0.73, "optB86b-vdW": 0.7}, "Si-rich": {"r²SCAN": -0.63, "PBEsol": -0.62, "RPBE": -0.59, "optB86b-vdW": -0.59}}, "agreement": "r²SCAN, PBEsol, RPBE and optB86b-vdW put its value against pure Ir from 0.70 to 0.83 eV, a spread of 16% of r²SCAN's value.", "in r²SCAN": {"guest's nearest atoms' distances, Å": {"Si": [2.57, 2.57, 2.63, 2.64, 2.67, 2.67], "Ir": [2.7, 2.78, 2.78, 2.8, 3.15, 3.15]}, "guest's Bader charge, e": 1.43, "guest's Bader volume, Å³": 12.6, "guest's moment, μB": 0.0, "relaxation volume, Å³": 5.3, "those distances in the perfect crystal, Å": {"Si": [2.4, 2.4, 2.44, 2.46, 2.56, 2.56], "Ir": [2.83, 2.83, 3.04, 3.04]}, "guest's distance from the site, Å": 0.16, "largest move of a host atom, Å": 0.29, "strain energy of the fixed cell, eV": 0.02, "atoms around the guest (x y z from it, Å)": "Si -1.04 -1.62 1.70; Si -1.04 1.62 1.70; Si 0.91 0.00 2.47; Si -1.99 0.00 -1.73; Si 1.87 -1.75 -0.77; Si 1.86 1.75 -0.77; Ir 2.62 0.00 0.64; Ir -0.03 1.49 -2.35; Ir -0.03 -1.49 -2.35; Ir -2.73 0.00 0.64; Ir 0.02 -3.15 0.16; Ir 0.02 3.15 0.16"}}, "on the Si site": {"solution energy, eV": {"against pure Si": {"r²SCAN": 1.19, "PBEsol": 1.51, "RPBE": 1.12, "optB86b-vdW": 1.12}, "Ir-rich": {"r²SCAN": -0.27, "PBEsol": 0.05, "RPBE": -0.21, "optB86b-vdW": -0.18}, "Si-rich": {"r²SCAN": 1.19, "PBEsol": 1.51, "RPBE": 1.12, "optB86b-vdW": 1.12}}, "agreement": "r²SCAN, PBEsol, RPBE and optB86b-vdW put its value against pure Si from 1.12 to 1.51 eV, a spread of 33% of r²SCAN's value.", "in r²SCAN": {"guest's nearest atoms' distances, Å": {"Ir": [2.5, 2.5, 2.59, 2.63, 2.63, 2.64], "Si": [2.85, 2.85]}, "guest's Bader charge, e": 1.74, "guest's Bader volume, Å³": 12.0, "guest's moment, μB": 0.0, "relaxation volume, Å³": 7.8, "those distances in the perfect crystal, Å": {"Ir": [2.4, 2.4, 2.44, 2.46, 2.56, 2.56], "Si": [2.71, 2.71]}, "guest's distance from the site, Å": 0.3, "largest move of a host atom, Å": 0.31, "strain energy of the fixed cell, eV": 0.03, "atoms around the guest (x y z from it, Å)": "Ir -1.04 -1.93 1.19; Ir -1.04 1.94 1.19; Ir -0.98 -0.01 -2.39; Ir 1.76 -1.87 0.56; Ir 1.76 1.87 0.56; Ir 1.78 -0.02 -1.95; Si -2.01 1.70 -1.10; Si -2.01 -1.70 -1.09; Si 2.70 0.00 1.90; Si -2.71 0.00 1.95; Si 0.02 -3.37 -0.37; Si 0.02 3.37 -0.37; Si 0.77 -1.69 2.84; Si 0.77 1.69 2.84"}}, "added, as an interstitial": {"solution energy, eV": {"r²SCAN": 2.08, "PBEsol": 2.39, "RPBE": 1.89, "optB86b-vdW": 1.98}, "agreement": "r²SCAN, PBEsol, RPBE and optB86b-vdW put it from 1.89 to 2.39 eV, a spread of 24% of r²SCAN's value.", "in r²SCAN": {"form": "The guest is on a site of Ir, 0.11 Å from its centre. An atom of Ir (2.6 Å from the guest) lies off the sites, 2.24 Å from an atom of Si.", "guest's nearest atoms' distances, Å": {"Ir": [2.61, 2.67, 2.8, 2.81, 2.87, 3.29, 3.3], "Si": [2.65, 2.68, 2.68, 2.87, 2.87, 2.93]}, "guest's Bader charge, e": 1.68, "guest's Bader volume, Å³": 12.7, "guest's moment, μB": 0.0, "relaxation volume, Å³": 25.5, "atoms around the guest (x y z from it, Å)": "Ir -1.01 0.00 -2.41; Si -1.97 0.00 1.77; Ir 2.60 0.00 -0.60; Si 1.86 -1.73 0.83; Si 1.86 1.74 0.83; Ir 0.00 1.47 2.39; Ir 0.00 -1.47 2.39; Si -1.06 -2.10 -1.64; Si -1.06 2.10 -1.64; Ir -2.83 0.00 -0.49; Si 1.29 0.00 -2.62; Ir 0.04 -3.29 -0.04; Ir 0.04 3.30 -0.04", "strain energy of the fixed cell, eV": 0.36}}}, "compared": {"Ir-rich": {"lowest of these sites": {"r²SCAN": "Si site", "PBEsol": "Si site", "RPBE": "Si site", "optB86b-vdW": "Si site"}, "each route's highest saddle over the guest on its lowest site, eV": {"as an interstitial": {"r²SCAN": 3.95, "PBEsol": 3.9, "RPBE": 3.62, "optB86b-vdW": 3.69}, "by Ir vacancies": {"r²SCAN": 6.07, "PBEsol": 5.71, "RPBE": 5.41, "optB86b-vdW": 5.45}}, "lowest of these routes": {"r²SCAN": "as an interstitial", "PBEsol": "as an interstitial", "RPBE": "as an interstitial", "optB86b-vdW": "as an interstitial"}}, "Si-rich": {"lowest of these sites": {"r²SCAN": "Ir site", "PBEsol": "Ir site", "RPBE": "Ir site", "optB86b-vdW": "Ir site"}, "each route's highest saddle over the guest on its lowest site, eV": {"as an interstitial": {"r²SCAN": 4.31, "PBEsol": 4.58, "RPBE": 4.01, "optB86b-vdW": 4.1}, "by Ir vacancies": {"r²SCAN": 3.5, "PBEsol": 3.47, "RPBE": 3.14, "optB86b-vdW": 3.28}}, "lowest of these routes": {"r²SCAN": "by Ir vacancies", "PBEsol": "by Ir vacancies", "RPBE": "by Ir vacancies", "optB86b-vdW": "by Ir vacancies"}}}, "notes_on_the_results": {"doubts": ["The route by Ir vacancies has doubts, which its own record lists."]}, "run_times": ["r²SCAN relaxation of the perfect supercell, in our DFT code (96 atoms): 40 s on 16 vCPUs (AMD EPYC).", "r²SCAN single points at the full cutoff, on the fine mesh with a search for lower electronic states, and on the coarse mesh, in our DFT code, 11 runs (96 to 97 atoms): 28 to 37 s each on one H100.", "single points in PBEsol, RPBE, optB86b-vdW, in our DFT code, 4 runs (96 to 97 atoms): 10 to 44 s each on one H100.", "relaxations of a reference crystal or molecule in each functional, in our DFT code, 8 runs (1 to 8 atoms): 8 to 105 s each on 8 vCPUs (AMD EPYC).", "a search for single sites' forms with the learned potential PET-OMat-S 1.0, which only proposes structures, 2 runs (96 atoms): 45 to 48 s each on 4 vCPUs (Intel Xeon).", "r²SCAN relaxations of one site, in our DFT code, 2 runs (96 atoms): 107 to 137 s each on 8 vCPUs (AMD EPYC 9755, Intel Xeon 6975P-C).", "a search for forms and paths with the learned potential PET-OMat-S 1.0, which only proposes structures, 2 runs (97 atoms): 838 to 1,381 s each on 8 vCPUs (AMD EPYC, Intel Xeon).", "a stretch of the search for the lowest path, which is many r²SCAN relaxations and elastic bands, in our DFT code (97 atoms): 570 s on one H100."]}